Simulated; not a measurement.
{"formula": "Ti4Rh2Pd3", "space_group": "C2/m", "property": "Bader charges", "method": {"name": "r²SCAN, with Bader's analysis of the density", "program": "our DFT code", "known_error": "In our tests on over 100 crystals, our DFT code's and VASP's mean charges of an element differed by 0.01 e in the median, and by about 0.3 e at most, in perchlorates, where our DFT code's match a calculation with all the electrons."}, "notes": ["Sites are numbered by element in the order of the structure's list, and are given only where an element's atoms differ by 0.05 e or more.", "A Bader charge is not an oxidation state: in a salt it's usually smaller, and in an alloy it also counts how the atoms share the space.", "Our own script averages the atoms' charges, and gives any maximum of the density on a bond between two like atoms of a non-metal or metalloid to those atoms.", "Electrons between the atoms, as in an electride, count as an atom's unless the density has a maximum there."], "caution": "The crystal's structure or ground state is in some doubt; see the notes after the results.", "values": {"mean_charges_e": {"Ti": 1.41, "Rh": -1.24, "Pd": -1.05}, "charges_of_unlike_sites_e": {"Pd1": -1.21, "Pd2": -0.97}, "mean_basin_volumes_Å3": {"Ti": 10.0, "Rh": 19.7, "Pd": 18.7}}, "structure": {"cell": {"a": 8.433, "b": 3.919, "c": 8.374, "beta": 101.43}, "sites": [["Ti", "4i", 0.0283, 0, 0.3362], ["Ti", "4i", 0.3328, 0, 0.1155], ["Rh", "4i", 0.328, 0, 0.7879], ["Pd", "2a", 0, 0, 0], ["Pd", "4i", 0.3393, 0, 0.4376]], "relaxed_in": "r²SCAN", "starting_structure": "a calculated one from the Alexandria database"}, "ground_state": {"method": "r²SCAN", "program": "our DFT code", "energy_above_hull_meV_per_atom": 66, "magnetic_order": "ferromagnetic", "kind_of_order_is_decided_in_this_method": false}, "notes_on_the_results": {"notes": ["The remaining notes are on the crystal's structure and ground state.", "The magnetic order is undecided, since the lowest states are too close to rank with confidence. DFT often gives a metal weak moments that the real one lacks, so this one's may not be real."]}, "run_times": {"this_property": ["Our DFT code, r²SCAN single point with Bader charges (9 atoms, 784 k-points, spin-polarised): 1.8 min on 16 vCPUs (AMD EPYC)."]}}